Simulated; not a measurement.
{"formula": "C17H11CoN3O4", "space_group": "Pc", "property": "relaxed structure and formation energy", "method": {"name": "r²SCAN+rVV10", "program": "dft", "known_error": "On molecular and organic crystals with hydrogen in our tests, none with a Hubbard U, it put 14 formation energies 0.1 eV per atom below their measured enthalpies, and made volumes 5% too small, on average. Its competing phases and elements may have used any of our builds. Put on one zero, their energies agreed within 0.13 meV per atom in nine of ten, but about one magnetic run in fifty ended in another state."}, "notes": ["The hull is built from a list of measured and predicted phases of these elements, in the same method. Most of those were relaxed by a learned potential and then loosely by DFT, which in a few left the potential's cell as it was.", "In our tests the cohesive energies of 22 transition metals missed by 0.4 eV per atom on average, and a compound carries its elements' errors in proportion.", "The formation energy leaves out zero-point energy, which matters with so much hydrogen.", "An organic compound can lie far above the hull and still keep, since its bonds change only over high barriers.", "The groups are judged by their atoms' distances, and leave out bonds to metals.", "A label such as C1 counts that element's sites, in the structure's order.", "The formation energy is relative to ferromagnetic fcc Co (lower in r²SCAN+rVV10 than its usual form), graphite, O₂ molecules, N₂ molecules and H₂ molecules.", "Our list of phases has no other structure of this formula, so none was compared.", "Without a U, the gap in r²SCAN+rVV10 of a compound with moments on an open d shell can be several times too narrow.", "r²SCAN+rVV10 can choose the wrong magnetic order, or give one to a crystal that really has none."], "caution": "Some of these results are doubtful; see the notes after them.", "values": {"formation_energy_eV_per_atom": -0.213, "energy_above_hull_meV_per_atom": 212, "cohesive_energy_eV_per_atom": 5.42, "band_gap_eV": 1.69, "gap_is_direct": true, "least_direct_gap_eV": 1.69, "density_g_per_cm3": 1.77, "volume_Å3_per_atom": 9.91, "magnetic_order": "ferromagnetic", "kind_of_order_is_decided_in_this_method": false, "net_moment_μB_per_formula_unit": 3.0, "covalent_groups_of_non_metals_per_formula_unit": {"C10H8N2": 1, "C7H3NO4": 1}, "dimensions_of_bonding": 2, "is_polar": true, "nearest_neighbours_Å": {"C–H": 1.08, "C–O": 1.24, "C–N": 1.33, "C–C": 1.38, "Co–O": 1.99}, "neighbours": {"Co": "3 O (1 at 1.99 and 2 at 2.18 Å) and 3 N (1 at 2.05, 1 at 2.09 and 1 at 2.12 Å) [CoO₃N₃ octahedron, angles 61 to 105°]", "C1, C3, C6, C10, C11, C12 and C15": "1 H at 1.08 Å and 2 C at 1.38 to 1.39 Å (C–C–C 118 to 119°)", "C2, C4, C8 and C14": "1 H at 1.08 to 1.09 Å, 1 N at 1.33 to 1.34 Å and 1 C at 1.38 to 1.39 Å (N–C–C 122 to 123°)", "C5 and C13": "2 O at 1.24 to 1.27 Å (121 to 126° apart) and 1 C at 1.49 to 1.50 Å", "C7 and C9": "3 C at 1.39 to 1.50 Å", "C16 and C17": "1 N at 1.35 Å and 2 C at 1.39 to 1.47 Å", "O1, O2 and O4": "1 C at 1.26 to 1.27 Å and 1 Co at 1.99 to 2.18 Å (C–O–Co 89 to 144°)", "O3": "1 C at 1.24 Å", "N1, N2 and N3": "2 C at 1.33 to 1.35 Å (118 to 120° apart) and 1 Co at 2.05 to 2.12 Å", "H1, H2, H3, H4, H5, H6, H7, H8, H9, H10 and H11": "1 C at 1.08 to 1.09 Å"}, "lowest_mixture_of_other_formulas": [{"formula": "C", "share_of_atoms": 0.431}, {"formula": "NH4CH2O2N", "space_group": "Ibam", "share_of_atoms": 0.306, "formation_energy_eV_per_atom": -0.731, "structure_is_from": "the Materials Project"}, {"formula": "(NH4)2CO3·H2O", "space_group": "Pnma", "share_of_atoms": 0.236, "formation_energy_eV_per_atom": -0.855, "structure_is_from": "OQMD"}, {"formula": "Co", "share_of_atoms": 0.028}], "energy_above_that_mixture_meV_per_atom": 212}, "structure": {"cell": {"a": 7.526, "b": 9.268, "c": 12.096, "beta": 122.24}, "sites": [["Co", "2a", 0.0005, 0.2481, 0.0012], ["C", "2a", 0.0241, 0.298, 0.4646], ["C", "2a", 0.1416, 0.0843, 0.2544], ["C", "2a", 0.1525, 0.2457, 0.5907], ["C", "2a", 0.1774, 0.4849, 0.6693], ["C", "2a", 0.1762, 0.0945, 0.9166], ["C", "2a", 0.2308, 0.3405, 0.6955], ["C", "2a", 0.2717, 0.006, 0.8585], ["C", "2a", 0.4134, 0.1521, 0.2307], ["C", "2a", 0.4827, 0.0184, 0.8978], ["C", "2a", 0.5532, 0.0632, 0.3322], ["C", "2a", 0.6069, 0.3438, 0.5846], ["C", "2a", 0.625, 0.4927, 0.5825], ["C", "2a", 0.637, 0.1073, 0.0136], ["C", "2a", 0.7109, 0.2733, 0.7045], ["C", "2a", 0.746, 0.4336, 0.1997], ["C", "2a", 0.8453, 0.4885, 0.816], ["C", "2a", 0.9781, 0.4449, 0.4458], ["O", "2a", 0.0284, 0.042, 0.9245], ["O", "2a", 0.2393, 0.2222, 0.9528], ["O", "2a", 0.6602, 0.0773, 0.1203], ["O", "2a", 0.735, 0.2044, 0.9924], ["N", "2a", 0.0555, 0.4634, 0.048], ["N", "2a", 0.2089, 0.1608, 0.1894], ["N", "2a", 0.8269, 0.344, 0.8171], ["H", "2a", -0.024, 0.0917, 0.2197], ["H", "2a", 0.1898, 0.1317, 0.6052], ["H", "2a", 0.2329, 0.4361, 0.2472], ["H", "2a", 0.3293, 0.3038, 0.7955], ["H", "2a", 0.4632, 0.2146, 0.1766], ["H", "2a", 0.5145, 0.2816, 0.4957], ["H", "2a", 0.5482, 0.4469, -0.0082], ["H", "2a", 0.7145, 0.0556, 0.3581], ["H", "2a", 0.7023, 0.1569, 0.7106], ["H", "2a", 0.7623, 0.3176, 0.1985], ["H", "2a", 0.9624, 0.2242, 0.3829]], "relaxed_in": "r²SCAN+rVV10", "before_relaxation": {"source": "a measured one from the Crystallography Open Database", "space_group": "Pc", "cell": {"a": 7.609, "b": 9.309, "c": 12.27, "beta": 122.38}, "sites": [["Co", "2a", 0, 0.2429, 0], ["C", "2a", 0.0186, 0.3014, 0.4646], ["C", "2a", 0.1447, 0.0813, 0.2556], ["C", "2a", 0.1448, 0.2501, 0.59], ["C", "2a", 0.1755, 0.4888, 0.6665], ["C", "2a", 0.1796, 0.095, 0.9177], ["C", "2a", 0.2244, 0.3434, 0.6929], ["C", "2a", 0.2733, 0.0062, 0.8584], ["C", "2a", 0.4139, 0.1461, 0.2311], ["C", "2a", 0.483, 0.0196, 0.8985], ["C", "2a", 0.5505, 0.0603, 0.3314], ["C", "2a", 0.6076, 0.3454, 0.5874], ["C", "2a", 0.6268, 0.4939, 0.5878], ["C", "2a", 0.6375, 0.1065, 0.0136], ["C", "2a", 0.7098, 0.2745, 0.704], ["C", "2a", 0.7466, 0.4346, 0.2038], ["C", "2a", 0.8455, 0.4874, 0.8167], ["C", "2a", 0.978, 0.4474, 0.447], ["O", "2a", 0.0314, 0.0409, 0.923], ["O", "2a", 0.2427, 0.22, 0.9547], ["O", "2a", 0.6617, 0.0769, 0.1189], ["O", "2a", 0.7334, 0.2032, 0.991], ["N", "2a", 0.0553, 0.46, 0.0463], ["N", "2a", 0.2089, 0.1568, 0.1891], ["N", "2a", 0.8267, 0.3421, 0.8169], ["H", "2a", 0.0031, 0.0892, 0.2299], ["H", "2a", 0.1761, 0.1505, 0.6047], ["H", "2a", 0.2297, 0.4457, 0.2367], ["H", "2a", 0.3098, 0.3099, 0.7791], ["H", "2a", 0.4648, 0.2012, 0.1885], ["H", "2a", 0.5262, 0.2941, 0.5087], ["H", "2a", 0.5581, 0.4542, 0.0089], ["H", "2a", 0.6916, 0.0549, 0.3556], ["H", "2a", 0.6966, 0.1731, 0.7043], ["H", "2a", 0.7606, 0.3331, 0.2055], ["H", "2a", 0.9617, 0.238, 0.393]]}}, "measured": ["Measured at 113 K: a = 7.609 Å, b = 9.309 Å, c = 12.270 Å and β = 122.38° (Acta Crystallographica E, 2007; COD 2214469). The relaxed volume is 2.8% smaller. In the measured cell, the relaxed fractional coordinates put every atom but H within 0.07 Å of its measured place, and every H within 0.21 Å. A measured place of H is often rough, above all where it was found with X-rays, which hardly see H and put it too near the atom that it is bonded to."], "notes_on_the_results": {"notes": ["DFT reaches this structure both by itself and after a learned potential has taken the relaxation's first steps. No distortion of lower symmetry was looked for, except any that an order of spins or orbitals brings, so the crystal may be unstable against one.", "Another state ties with parallel spins, which are shown by convention.", "The strongest bonds, judged by their lengths, form layers, and the shortest contact between those is H–H at 2.33 Å. Between atoms other than H it is C–O at 3.17 Å.", "The magnetic order is undecided, since the lowest states are too close to rank with confidence. The spins lie 7.5 Å or more apart and hardly couple, so they would be paramagnetic at all but the lowest temperatures.", "The band gap is direct, at the zone-boundary point k = (0.5, 0, 0). Both edges of the gap belong to the minority spin. Here k is in the reciprocal axes of the conventional cell."]}, "run_times": {"relaxation_and_ground_state": ["The learned potential PET-OMat, first guess at the structure, which DFT may not use (72 atoms): 56 s on 4 vCPUs (AMD EPYC).", "r²SCAN+rVV10 single point, 17 runs: from 11 s (72 atoms, 12 k-points, light settings) to 38 s (144 atoms, 9 k-points, spin-polarised, light settings) on 16 vCPUs (AMD EPYC), summing to 7.2 min.", "r²SCAN+rVV10 relaxation, 6 runs (spin-polarised): from 64 s (72 atoms, 12 k-points, 9 steps) to 2.1 min (144 atoms, 32 k-points, 2 steps) on 16 vCPUs (AMD EPYC), summing to 9.5 min.", "r²SCAN+rVV10 single point with band energies, 2 runs (72 atoms, 64 k-points, spin-polarised): 2.6 min (bands at 59 k-points) and 2.7 min (bands at 32 k-points) on 16 vCPUs (AMD EPYC).", "Together these used 5.9 vCPU-hours."]}}